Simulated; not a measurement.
{"step": "Hf(NH3)Cl3* → Hf(NH2)Cl3* + H*", "face": "HfN(100)", "about": "Part of a network of reactions for the thermal atomic layer deposition of HfN on itself. The slab was cut from the crystal at rev-vdW-DF2's lattice (a = 4.529 Å), and is 6.9 Å thick, with its lowest 50% of atoms held and Hf and N outermost. In rev-vdW-DF2 it had the lowest surface energy of 6 endings with the film's own formula, of 6 low-index faces that aren't polar, each in its smallest cell. In rev-vdW-DF2's tests of this slab with Cl, CO and an adatom, a finer k-mesh than the energies' moved an energy of adsorption by up to 0.02 eV (1.1%), a wider cell (where the site was the same) by 0.01 eV (0.6%), and more held layers by 0.07 eV (3.0%), where the percentages are of those energies' mean size. Its low work function can bring the program's warning of density in the vacuum, but 7.5 Å more vacuum moved the energies of NH₃, NH₂ and Br by at most 0.001 eV (0.1% of their binding). Vibrations are taken on a rigid slab, so by the reduced mass the stretch of a bond to one of its N, other than H's, can be a quarter or more too low.", "method": "Plane-wave PAW DFT in our DFT code. rev-vdW-DF2 made the structures and vibrations, from starts that learned potentials proposed, and r²SCAN+rVV10, optB88-vdW and RPBE are single points on those structures. optB88-vdW is close kin to rev-vdW-DF2, so their agreement shows little, and RPBE has no dispersion, so it binds large fragments too weakly. A star marks what is adsorbed. Each fragment is alone in its cell on a clean face, where a film that grows is crowded and rough. Energies are electronic, with no zero-point energy unless they say so. The slab is Hf40N40, with its lowest 40 atoms held, in a cell of 1.03 nm² by 25 Å, with a dipole correction. Its k-mesh is 2×2 shifted for structures and 3×3 for energies, which are extrapolated from a Gaussian smearing of 0.2 eV. Each energy had a search for lower electronic states. rev-vdW-DF2's also tested for a magnet, and the other methods have spin only where it found one. Wavenumbers are with the slab held still, so by the reduced mass the stretch of a bond to one of its atoms is too low, by up to about half where that atom is much the lighter. Reactants and products are each at their lowest found, and apart, from runs that aren't among those timed here. Atoms count as bonded within 1.22 times the sum of their covalent radii plus 0.1 Å, and hollows of different stacking aren't told apart.", "search": "The learned potential PET-MAD began 18 scans and 40 guesses with the bonds half made, and refined the lowest, which it also tried at 24 other places. Another learned potential climbed from 32 copies of the lowest tops. DFT tried 1 of the lowest paths, and a lower one may exist. Moves between sites and conformers are taken to be faster than the step. One calculator jumped between all these structures, which is the likely cause of any warning on its trajectory's energy.", "known_errors": ["Against 15 barriers of small molecules on Ru, Rh, Ir and NiAl, derived from measurements (three are those of functionals that match molecular beams, one of them RPBE), the mean absolute error was 0.41 eV (46% of the mean size) in rev-vdW-DF2, 0.50 (55%) in r²SCAN+rVV10, 0.35 (39%) in optB88-vdW and 0.16 (18%) in RPBE. On average rev-vdW-DF2 put the 7 from the gas 0.56 eV (77%) too low, the 5 splittings on the surface 0.29 eV (31%) too low and the 3 recombinations 0.28 eV (22%) too high. In rev-vdW-DF2, 29 differences between them of over 0.2 eV (0.87 on average) were 58% off, and 86% had the right sign. So rev-vdW-DF2 missed our pass mark (0.2 eV and 25%, with differences under 50% off and 85% right in sign). RPBE met it. Trends between faces are barely tested. No measured case had a halogen, a precursor or a large ligand, or was on Mo or a silicide.", "In all 26 whole reactions that were checked against tabulated enthalpies (of metal halides, carbonyls and RuO₄), all four methods put the way from the gaseous precursor to the film too far uphill, by a mean 1.6 to 1.9 eV a molecule (47% to 57% of the mean size). Their spread doesn't show this error, and how it's shared among the steps is unknown.", "A random 162 steps were searched again on PET-MAD alone, about three times as hard and from another seed. In rev-vdW-DF2 its top was over 0.1 eV lower (about 14% of a typical barrier) in 24, and that much higher in 11. Only 10 of the lower ones were converged saddles that lead to the products, and those were at most 0.5 eV lower.", "As a test of the program alone, VASP made r²SCAN+rVV10 single points on the same structures for 1099 steps of smaller fragments without spin. Its barriers differed from our DFT code's by a mean 0.004 eV (0.6% of their mean size), and by at most 0.03."], "outcome": "The top is a saddle that was converged on DFT's forces, with a negative curvature along its mode. DFT relaxations from its two sides gave the structures before and after it. Those could stop at 0.05 eV/Å, so either may be a shelf and no true minimum.", "top_above_the_reactants_eV": {"rev-vdW-DF2": 0.25, "r²SCAN+rVV10": 0.23, "optB88-vdW": 0.25, "RPBE": 0.29, "range": "0.06 eV, 24% of their mean size (0.02 eV without RPBE)"}, "reaction_energy_eV": {"rev-vdW-DF2": -1.69, "r²SCAN+rVV10": -1.96, "optB88-vdW": -1.81, "RPBE": -1.54, "range": "0.42 eV, 24% of their mean size (0.27 eV without RPBE)", "signs": "agree"}, "rates": {"about": "By transition-state theory, at kT/h over the highest in free energy of the top and the two sides, with no tunnelling, diffusion or count of equivalent paths. Where two fragments meet, a constant is per site, and is to be multiplied by both coverages. The adsorbate's atoms vibrate harmonically on a rigid slab, with imaginary modes and those under 50 cm⁻¹ raised to that, which understates the entropy of what is loosely bound.", "°C": [200, 300, 400], "forward": {"rev-vdW-DF2_zero_point_change_to_the_top_eV": -0.15, "rev-vdW-DF2_prefactor_over_the_top_at_300_°C_per_s": "8.0e+11", "log10_rate_constant_per_s": {"rev-vdW-DF2": [10.8, 11.0, 11.2], "r²SCAN+rVV10": [11.1, 11.3, 11.4], "optB88-vdW": [10.8, 11.0, 11.2], "RPBE": [10.4, 10.7, 10.9], "range": [0.7, 0.6, 0.5], "range_without_RPBE": [0.3, 0.3, 0.2]}}, "backward": {"rev-vdW-DF2_zero_point_change_to_the_top_eV": -0.01, "rev-vdW-DF2_prefactor_over_the_top_at_300_°C_per_s": "2.0e+13", "log10_rate_constant_per_s": {"rev-vdW-DF2": [-7.4, -3.7, -1.2], "r²SCAN+rVV10": [-9.9, -5.9, -3.0], "optB88-vdW": [-8.7, -4.8, -2.1], "RPBE": [-6.2, -2.7, -0.3], "range": [3.7, 3.2, 2.7], "range_without_RPBE": [2.5, 2.2, 1.8]}}}, "in_rev-vdW-DF2": {"apart": {"Hf(NH3)Cl3*": "Hf to 4 Hf and 1 N; Cl to 1 Hf (×3)", "Hf(NH2)Cl3*": "Hf to 4 Hf and 1 N; Cl to 1 Hf (×3); N to 1 Hf", "H*": "H to 1 Hf"}, "along_the_path": {"before": {"eV_against_the_top_on_the_structures_mesh": -0.24, "parting_N5–H8_Å": 1.03, "bonded": "Hf to 4 Hf and 1 N; Cl to 1 Hf (×3)"}, "top": {"eV_against_the_top_on_the_structures_mesh": 0.0, "parting_N5–H8_Å": 1.28, "bonded": "Hf to 4 Hf and 1 N; Cl to 1 Hf (×3)"}, "after": {"eV_against_the_top_on_the_structures_mesh": -1.7, "parting_N5–H8_Å": 2.79, "bonded": "Hf to 4 Hf and 1 N; Cl to 1 Hf (×3); H to 1 Hf"}}, "at_the_top": {"bonds_to_the_slab_Å": {"Hf1–N(s)": [2.22], "Hf1–Hf(s)": [3.08, 3.24, 3.24, 3.4], "Cl2–Hf(s)": [2.62], "Cl3–Hf(s)": [2.58], "Cl4–Hf(s)": [2.62]}, "own_bonds_Å": {"Hf1–Cl2": 2.51, "Hf1–Cl3": 2.58, "Hf1–Cl4": 2.51, "Hf1–N5": 2.18, "N5–H6": 1.02, "N5–H7": 1.02, "Hf1–H8": 2.09, "N5–H8": 1.28}, "bader_charge_e": -0.76, "bader_charges_e": {"Hf1": 1.78, "Cl2": -0.71, "Cl3": -0.72, "Cl4": -0.71, "N5": -1.14, "H6": 0.37, "H7": 0.37, "H8": -0.0}, "work_function_eV": {"clean": 2.87, "with_it": 3.18}, "d_band_centre_of_the_bonded_atoms_when_clean_eV": 1.44, "largest_move_of_a_slab_atom_Å": 0.15, "wavenumbers_cm-1": "1121i 62 66 73 109 117 134 136 158 189 190 203 236 265 266 388 482 533 748 1162 1402 1529 3380 3481", "structure_Å": "Hf1 0.00 0.00 2.25; Cl2 -2.19 1.17 2.58; Cl3 1.14 2.30 2.54; Cl4 2.26 -1.04 2.58; N5 -0.70 -1.41 3.76; H6 -0.12 -2.12 4.20; H7 -1.62 -1.38 4.20; H8 -0.92 -1.84 2.58; Hf(s) -1.97 1.21 -0.03; Hf(s) -0.94 -1.88 0.00; Hf(s) 1.13 2.26 -0.03; Hf(s) 2.15 -0.85 -0.03; N(s) 0.11 0.22 0.04"}}, "run_times": ["a search for a fragment's poses with the learned potential PET-MAD (88 atoms): 668 s on 16 vCPUs (AMD EPYC).", "a search for a step's saddles with the learned potential PET-MAD (88 atoms): 649 s on 16 vCPUs (AMD EPYC).", "rev-vdW-DF2 search for a saddle and its ends in our DFT code, with the learned potential PET-MAD choosing the steps (88 atoms): 670 s on 16 vCPUs (AMD EPYC).", "rev-vdW-DF2 relaxation of a slab in our DFT code (80 atoms): 41 s on 16 vCPUs (AMD EPYC).", "rev-vdW-DF2 single point on a slab in our DFT code, with a search for lower electronic states, 3 runs (80 to 88 atoms): 50 to 641 s each on 16 vCPUs (AMD EPYC, Intel Xeon).", "r²SCAN+rVV10 single point on a slab in our DFT code, with a search for lower electronic states, 2 runs (80 to 88 atoms): 185 to 293 s each on 16 vCPUs (AMD EPYC, Intel Xeon).", "optB88-vdW single point on a slab in our DFT code, with a search for lower electronic states, 2 runs (80 to 88 atoms): 68 to 121 s each on 16 vCPUs (AMD EPYC, Intel Xeon).", "RPBE single point on a slab in our DFT code, with a search for lower electronic states, 2 runs (80 to 88 atoms): 60 to 122 s each on 16 vCPUs (AMD EPYC, Intel Xeon).", "searches for saddles and their ends with a learned potential, and not DFT (88 atoms): 17 s on one shared H100.", "rev-vdW-DF2 force constants of an adsorbate by finite differences in our DFT code, 2 runs (88 atoms): 1,166 to 1,854 s each on 16 vCPUs (Intel Xeon)."]}